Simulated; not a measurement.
{"fragment": "H2", "formula": "H2", "covered_by": "hfac*, 3 in the cell, or 1.9 a nm²", "abbreviations": {"hfac": "hexafluoroacetylacetonate, C5HO2F6"}, "face": "Rh(111)", "about": "Part of a network of reactions for the thermal atomic layer deposition of Rh on itself. The slab was cut from the crystal at rev-vdW-DF2's lattice (a = 3.811 Å), and is 6.6 Å thick, with its lowest 50% of atoms held. In rev-vdW-DF2's tests of this slab with Cl, CO and an adatom, a finer k-mesh than the energies' moved an energy of adsorption by up to 0.01 eV (0.6%), a wider cell (where the site was the same) by 0.04 eV (2.1%), and more held layers by 0.06 eV (3.0%), where the percentages are of those energies' mean size. The clean slab has no moment in rev-vdW-DF2, but r²SCAN+rVV10 has a magnetic state that is 3 meV an atom lower, which isn't used.", "method": "Plane-wave PAW DFT in our DFT code. rev-vdW-DF2 made the structures and vibrations, from starts that learned potentials proposed, and r²SCAN+rVV10, optB88-vdW and RPBE are single points on those structures. optB88-vdW is close kin to rev-vdW-DF2, so their agreement shows little. RPBE has no dispersion, so it binds large fragments too weakly, to the slab and to each other. A star marks what is adsorbed. Energies are electronic, with no zero-point energy unless they say so. PET-MAD ran with D3 dispersion. The slab is Rh100, with its lowest 50 atoms held, in a cell of 1.57 nm² by 25 Å, with a dipole correction. Its k-mesh is 2×2 shifted for structures and 3×3 for energies, which are extrapolated from a Gaussian smearing of 0.2 eV. Each energy had a search for lower electronic states. rev-vdW-DF2's also tested for a magnet, and the other methods have spin only where it found one. In a bond or a structure the slab's atoms are marked (s) and the layer's (l), and z is from the slab's highest atom under the layer alone. Atoms count as bonded within 1.22 times the sum of their covalent radii plus 0.1 Å, and hollows of different stacking aren't told apart. Wavenumbers are with the slab held still, so by the reduced mass the stretch of a bond to one of its atoms is too low, by up to about half where that atom is much the lighter. The layer is held still too, so the stretch of a heavy atom's bond to one of its light atoms can be several times too low. The layer's copies are spectators, and whatever the equation names is added to them. Every structure has that same count, which stay whole on the slab but are arranged anew, and its energy is taken against the layer alone, as its own search arranged it, which needn't be the lowest way. What is added can squeeze the spectators into the rest of a small cell, which can cost more than on a wide face at this coverage. Only a metal atom that is added, bare or in a complex, may bond to spectators, and not if one of its ligands is their like. Any other bond to one counts as another species, and so as another step. Whether such a layer would form, or last at a process's temperature, isn't tested here.", "the_layer_alone_in_rev-vdW-DF2": {"copies_by_their_bonds": {"C to 1 Rh (×3); O to 1 Rh; O to 2 Rh": 3}}, "known_errors": ["Against 9 binding energies of H, O and small molecules on Ru, Rh and Ir, derived from measurements, the mean absolute error was 0.33 eV (29% of the mean size) in rev-vdW-DF2, 0.49 (43%) in r²SCAN+rVV10, 0.33 (29%) in optB88-vdW and 0.29 (25%) in RPBE. In rev-vdW-DF2, all of them were too strong. RPBE's error is mostly that of NH₃ and two alkanes, which it binds too weakly or not at all. In rev-vdW-DF2, 7 differences between them of over 0.2 eV (0.61 on average) were 25% off, and 100% had the right sign. So rev-vdW-DF2 missed our pass mark (0.2 eV and 25%, with differences under 50% off and 85% right in sign). Trends between faces are barely tested. No measured case had a halogen, a precursor or a large ligand, or was on Mo or a compound.", "That check is of clean faces. Among spectators only two values were checked, water's binding among O on Ru and CO's barrier to burning among O on Rh (with 0.44 of a layer, against the measured 0.5), and the mean absolute error was 0.18 eV (20% of the mean size) in rev-vdW-DF2, 0.33 (37%) in r²SCAN+rVV10, 0.18 (21%) in optB88-vdW and 0.27 (30%) in RPBE. These are too few for a pass.", "A lower arrangement may exist. A fragment that is no step's reactant has seldom had such a start.", "Of 161 random states and tops on covered faces, a search twice as long from another seed found one lower by over 0.1 eV for 29 (18%), by 1.12 eV at most, and only a higher one for 25. It found one for 1 of the 2 that had none.", "In 14 random cases with no spin in the narrower cells, VASP's r²SCAN+rVV10 gave the saddles' heights over their two ends within 0.008 eV of this program's on average (1.0% of their mean size), and 0.04 eV at worst."], "search": "The learned potential PET-MAD relaxed 56 starts, and then 32 changes to the lowest. The starts brought the free molecule down onto the layer or into a hole in it, or took its poses from the clean face, so a lower form may lie behind a barrier. Some were set aside, as it left the surface (3 starts); it broke up (1 start). Another learned potential relaxed the lowest again. DFT relaxed 5 of the proposed structures.", "reaction": "H2(g) → H2*", "its_energy_eV": {"covered": {"rev-vdW-DF2": -0.44, "r²SCAN+rVV10": -0.64, "optB88-vdW": -0.37, "RPBE": -0.03, "range": "0.61 eV, 165% of their mean size (0.27 eV without RPBE)", "signs": "too near zero to tell"}, "clean": {"rev-vdW-DF2": -0.47, "r²SCAN+rVV10": -0.65, "optB88-vdW": -0.39, "RPBE": -0.22}}, "rise_from_the_clean_face_eV": {"rev-vdW-DF2": 0.03, "r²SCAN+rVV10": 0.01, "optB88-vdW": 0.02, "RPBE": 0.19, "range": "0.18 eV, of values near zero (0.02 eV without RPBE)", "signs": "too near zero to tell"}, "entrance": "PET-MAD pressed the molecule through the layer onto the slab and lifted it off in several ways, and DFT relaxed only the highest point of the lowest one or two, with the height of its centre held and springs that keep its bonds from stretching far, which can raise it. A point whose layer then moved by over 0.8 Å is passed over, so the easiest way in may be lower. It lay 6.8 Å from the slab, and at -0.02 eV against the free molecule in rev-vdW-DF2. So no clear barrier over the gas was seen, but the potential may hide one further in. The layer moved by up to 0.5 Å in that relaxation, so a point further in may lie higher.", "in_rev-vdW-DF2": {"bonded": "H to 1 Rh (×2)", "bonded_on_the_clean_face": "H to 1 Rh (×2)", "bonds_to_the_slab_Å": {"H1–Rh(s)": [1.7], "H2–Rh(s)": [1.69]}, "own_bonds_Å": {"H1–H2": 0.92}, "bader_charge_e": 0.06, "bader_charges_e": {"H1": 0.02, "H2": 0.04}, "work_function_eV": {"the_layer_alone": 6.03, "with_it": 5.97}, "wavenumbers_cm-1": "200 300 392 849 1724 2416", "to_the_nearest_spectators_Å": ["H2–F(l) 2.55", "H2–F(l) 2.68", "H2–O(l) 3.56"], "structure_Å": "H1 0.00 0.00 1.46; H2 0.84 0.36 1.49; Rh(s) 0.50 0.15 -0.15; F(l) 1.91 -1.74 2.46; F(l) 2.18 2.49 2.40; O(l) -0.44 3.68 1.43"}, "notes": ["Some of the clean face's values are from a cell of another width."], "doubts": ["Some of these results are doubtful; see the notes after them."], "notes_on_the_results": {"doubts": ["On PET-MAD 30 of 40 starts of H2* on the clean face broke up, so it may split as it lands. Its state is only the lowest that stayed whole."]}, "run_times": ["a search for a fragment's layers with the learned potential PET-MAD (184 atoms): 4,902 s on 16 vCPUs (AMD EPYC).", "anneals by molecular dynamics, and relaxations with a learned potential, and not DFT (142 atoms): 107 s on one shared H100.", "relaxations with a learned potential, and not DFT, 2 runs (142 to 144 atoms): 2 to 3 s each on one shared H100.", "rev-vdW-DF2 relaxation of a slab in our DFT code, 10 runs (142 to 144 atoms): 220 to 668 s each on 16 vCPUs (AMD EPYC, Intel Xeon).", "a run of our DFT code that needed more memory, 2 runs (142 to 144 atoms): 402 to 727 s each on 16 vCPUs (AMD EPYC).", "rev-vdW-DF2 single point on a slab in our DFT code, with a search for lower electronic states, 2 runs (142 to 144 atoms): 632 to 697 s each on 32 vCPUs (AMD EPYC).", "a search for a fragment's poses with the learned potential PET-MAD (102 atoms): 311 s on 16 vCPUs (AMD EPYC).", "a search for a fragment's poses among spectators with the learned potential PET-MAD (144 atoms): 1,211 s on 16 vCPUs (Intel Xeon).", "rev-vdW-DF2 single point on a slab in our DFT code, with a search for lower electronic states, 4 runs (142 to 144 atoms): 83 to 1,447 s each on 16 vCPUs (AMD EPYC, Intel Xeon).", "r²SCAN+rVV10 single point on a slab in our DFT code, with a search for lower electronic states, 4 runs (142 to 144 atoms): 509 to 1,200 s each on 16 vCPUs (AMD EPYC, Intel Xeon).", "optB88-vdW single point on a slab in our DFT code, with a search for lower electronic states, 4 runs (142 to 144 atoms): 118 to 252 s each on 16 vCPUs (AMD EPYC).", "RPBE single point on a slab in our DFT code, with a search for lower electronic states, 4 runs (142 to 144 atoms): 115 to 430 s each on 16 vCPUs (AMD EPYC, Intel Xeon).", "rev-vdW-DF2 force constants of an adsorbate by finite differences in our DFT code (144 atoms): 1,622 s on 16 vCPUs (Intel Xeon).", "rev-vdW-DF2 relaxation with a molecule's height held in our DFT code, with the learned potential PET-MAD choosing the steps, 2 runs (144 atoms): 851 to 940 s each on 16 vCPUs (Intel Xeon)."]}